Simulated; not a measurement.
{"material": "InSe on SnSe", "family": "stacked monolayers of unlike semiconductors", "design": {"first": "SnSe", "second": "InSe"}, "what": "The band offsets of one monolayer on another. The barrier for an electron is the second sheet's conduction edge less the first's, and for a hole the first's valence edge less the second's. Where a sheet's two faces are of different elements, the one named last faces the other sheet. A polar sheet's free structure may be given either way up. No sheet's stability was tested. Structures are Cartesian, in Å.", "method": "Each free sheet is relaxed in r²SCAN+rVV10 within its structure type, after a rough relaxation in PBEsol. Its band edges against the vacuum are HSE06's, with r²SCAN's shift by spin–orbit coupling. A slightly strained common cell, relaxed in r²SCAN+rVV10, adds the dipole that joining makes. It stands for a twisted or incommensurate stack, on which the spacing and binding depend. The sheets' mixing of states and screening of each other are left out, as are excitons, and an alloy is one ordered cell. All is in VASP, without spin polarisation.", "check_against_measurements": {"summary": "No barrier for electrons was scored against a measurement in this family. Five between dichalcogenides of Mo, W or Pt were missed by 0.07 eV on average (Baranowski 2017, Li 2021, Catanzaro 2023, Zhao 2024, Zhang 2025). The one that was found for another sheet, from MoS₂ into BN, is converted from two measurements for holes that disagree (Xing 2020, Huberich 2026), and the calculation is 1.3 eV under their mean. The barrier for holes failed its check, mostly through doubtful measurements that it missed by up to 2.8 eV, as from WSe₂ into SnS₂ (Zribi 2019). It was 0.4 to 0.5 eV too small into BN from three dichalcogenides (Ulstrup 2019, Sushko 2020, Magorrian 2022), and 0.4 too large from MoSe₂ into PbI₂ (Xiao 2020). From WS₂ into GaS it is 0.97 eV, against 0.58 for stoichiometric GaS and 0.92 for a sulphur-poor film (Lu 2021). The least change below is a guess from those misses. No binding energy was checked.", "properties": {"barrier for electrons": {"bar": "unchecked", "least_change_taken_as_resolved": "0.6 eV"}}, "failed": {"barrier for holes": "an error in a change of 1.12 eV, against a bar of 0.35 and 1.07 for predicting no change, mostly through three doubtful measurements among nine"}}, "first": {"name": "SnSe", "formula": "SnSe", "structure_type": "puckered, like black phosphorus", "edges_against_the_facing_vacuum_eV": {"r2SCAN": {"valence": -4.606, "conduction": -3.235}, "HSE06": {"valence": -4.74, "conduction": -3.15}, "HSE06_with_spin_orbit_shift": {"valence": -4.735, "conduction": -3.224}}, "edges_in_this_cell's_zone": ["0.56 Å⁻¹ from Γ", "0.63 Å⁻¹ from Γ"], "gap_eV": 1.51, "least_direct_gap_eV": 1.711, "vacuum_rise_from_far_to_facing_side_eV": -0.0, "before_relaxing": {"symbols": ["Sn", "Se", "Sn", "Se"], "cell": [[4.2735, 0.0, 0.0], [0.0, 4.7138, 0.0], [0.0, 0.0, 16.7454]], "positions": [[0.0, 0.188552, 9.7454], [2.13675, 2.168348, 9.7454], [2.13675, 2.545452, 7.0], [0.0, -0.188552, 7.0]]}, "relaxed": {"symbols": ["Sn", "Se", "Sn", "Se"], "cell": [[4.174051, 0.0, 0.0], [0.0, 4.486078, 0.0], [0.0, 0.0, 16.911539]], "positions": [[0.0, 0.180593, 9.911539], [2.087026, 2.062446, 9.670984], [2.087026, 2.423632, 7.0], [0.0, 4.305485, 7.240555]]}}, "second": {"name": "InSe", "formula": "InSe", "structure_type": "like GaSe, with pairs of bonded cations", "edges_against_the_facing_vacuum_eV": {"r2SCAN": {"valence": -6.247, "conduction": -4.191}, "HSE06": {"valence": -6.51, "conduction": -4.098}, "HSE06_with_spin_orbit_shift": {"valence": -6.481, "conduction": -4.092}}, "edges_in_this_cell's_zone": ["0.26 Å⁻¹ from Γ", "Γ"], "gap_eV": 2.388, "least_direct_gap_eV": 2.426, "vacuum_rise_from_far_to_facing_side_eV": 0.0, "before_relaxing": {"symbols": ["Se", "In", "In", "Se"], "cell": [[4.0348, 0.0, 0.0], [-2.0174, 3.494239, 0.0], [0.0, 0.0, 19.238218]], "positions": [[0.0, 2.329493, 7.0], [0.0, 0.0, 8.199109], [0.0, 0.0, 11.039109], [0.0, 2.329493, 12.238218]]}, "relaxed": {"symbols": ["Se", "In", "In", "Se"], "cell": [[4.011502, 0.0, 0.0], [-2.005751, 3.474063, 0.0], [0.0, 0.0, 19.338105]], "positions": [[-0.0, 2.316042, 7.0], [-0.0, 0.0, 8.276036], [-0.0, 0.0, 11.062069], [-0.0, 2.316042, 12.338105]]}}, "alignment": "type II, with electrons in InSe and holes in SnSe, 0.67 eV apart", "barriers_from_first_into_second_eV": {"electron": -0.843, "hole": 1.721}, "stack": {"principal_strains": [[0.0245, -0.0264], [0.0286, -0.0228]], "spacing_A": 3.361, "rigid_binding_meV_per_A2": 16.48, "rise_of_second_sheet_by_the_dipole_eV": 0.025, "before_relaxing": {"symbols": ["Sn", "Se", "Sn", "Se", "Sn", "Se", "Sn", "Se", "Sn", "Se", "Sn", "Se", "Sn", "Se", "Sn", "Se", "Sn", "Se", "Sn", "Se", "Sn", "Se", "Sn", "Se", "Sn", "Se", "Sn", "Se", "Sn", "Se", "Sn", "Se", "Sn", "Se", "Sn", "Se", "Sn", "Se", "Sn", "Se", "Sn", "Se", "Sn", "Se", "Sn", "Se", "Sn", "Se", "Se", "In", "In", "Se", "Se", "In", "In", "Se", "Se", "In", "In", "Se", "Se", "In", "In", "Se", "Se", "In", "In", "Se", "Se", "In", "In", "Se", "Se", "In", "In", "Se", "Se", "In", "In", "Se", "Se", "In", "In", "Se", "Se", "In", "In", "Se", "Se", "In", "In", "Se", "Se", "In", "In", "Se", "Se", "In", "In", "Se", "Se", "In", "In", "Se", "Se", "In", "In", "Se", "Se", "In", "In", "Se"], "cell": [[13.602114, 0.0, 0.0], [-6.50827, 16.477773, 0.0], [0.0, 0.0, 26.065644]], "positions": [[-0.0655, 0.165834, 9.911539], [1.247808, 2.580462, 9.670984], [1.116808, 2.912129, 7.0], [-1.561568, 3.95361, 7.240555], [-1.692567, 4.285277, 9.911539], [-0.37926, 6.699905, 9.670984], [-0.510259, 7.031573, 7.0], [-3.188635, 8.073053, 7.240555], [-3.319635, 8.40472, 9.911539], [-2.006327, 10.819349, 9.670984], [-2.137327, 11.151016, 7.0], [-4.815703, 12.192496, 7.240555], [-4.946702, 12.524164, 9.911539], [-3.633395, 14.938792, 9.670984], [-3.764394, 15.270459, 7.0], [-6.44277, 16.31194, 7.240555], [3.926182, 1.538981, 9.911539], [5.23949, 3.95361, 9.670984], [5.10849, 4.285277, 7.0], [2.430114, 5.326757, 7.240555], [2.299115, 5.658425, 9.911539], [3.612422, 8.073053, 9.670984], [3.481423, 8.40472, 7.0], [0.803047, 9.446201, 7.240555], [0.672047, 9.777868, 9.911539], [1.985355, 12.192496, 9.670984], [1.854355, 12.524164, 7.0], [-0.824021, 13.565644, 7.240555], [-0.95502, 13.897311, 9.911539], [0.358287, 16.31194, 9.670984], [6.735558, 0.165834, 7.0], [4.057182, 1.207314, 7.240555], [7.917864, 2.912129, 9.911539], [9.231172, 5.326758, 9.670984], [9.100172, 5.658425, 7.0], [6.421796, 6.699905, 7.240555], [6.290797, 7.031572, 9.911539], [7.604104, 9.446201, 9.670984], [7.473105, 9.777868, 7.0], [4.794729, 10.819348, 7.240555], [4.663729, 11.151016, 9.911539], [5.977037, 13.565644, 9.670984], [5.846037, 13.897311, 7.0], [3.167661, 14.938792, 7.240555], [3.036662, 15.270459, 9.911539], [10.858239, 1.207314, 9.670984], [10.72724, 1.538982, 7.0], [8.048864, 2.580462, 7.240555], [9.451273, 4.289443, 19.065644], [10.62138, 6.349165, 17.789608], [10.62138, 6.349165, 15.003575], [9.451273, 4.289443, 13.727539], [9.378076, 0.17, 19.065644], [10.548184, 2.229722, 17.789608], [10.548184, 2.229722, 15.003575], [9.378076, 0.17, 13.727539], [6.160539, 10.468608, 19.065644], [7.330647, 12.52833, 17.789608], [7.330647, 12.52833, 15.003575], [6.160539, 10.468608, 13.727539], [6.087343, 6.349165, 19.065644], [7.25745, 8.408887, 17.789608], [7.25745, 8.408887, 15.003575], [6.087343, 6.349165, 13.727539], [6.014146, 2.229722, 19.065644], [7.184254, 4.289443, 17.789608], [7.184254, 4.289443, 15.003575], [6.014146, 2.229722, 13.727539], [-0.567321, 14.588052, 19.065644], [7.111057, 0.17, 17.789608], [7.111057, 0.17, 15.003575], [-0.567321, 14.588052, 13.727539], [2.796609, 12.52833, 19.065644], [3.966717, 14.588052, 17.789608], [3.966717, 14.588052, 15.003575], [2.796609, 12.52833, 13.727539], [2.723412, 8.408887, 19.065644], [3.89352, 10.468608, 17.789608], [3.89352, 10.468608, 15.003575], [2.723412, 8.408887, 13.727539], [2.650216, 4.289443, 19.065644], [3.820324, 6.349165, 17.789608], [3.820324, 6.349165, 15.003575], [2.650216, 4.289443, 13.727539], [2.577019, 0.17, 19.065644], [3.747127, 2.229722, 17.789608], [3.747127, 2.229722, 15.003575], [2.577019, 0.17, 13.727539], [-0.640518, 10.468608, 19.065644], [0.52959, 12.52833, 17.789608], [0.52959, 12.52833, 15.003575], [-0.640518, 10.468608, 13.727539], [-0.713714, 6.349165, 19.065644], [0.456393, 8.408887, 17.789608], [0.456393, 8.408887, 15.003575], [-0.713714, 6.349165, 13.727539], [12.815203, 2.229722, 19.065644], [0.383197, 4.289443, 17.789608], [0.383197, 4.289443, 15.003575], [12.815203, 2.229722, 13.727539], [6.233736, 14.588052, 19.065644], [0.31, 0.17, 17.789608], [0.31, 0.17, 15.003575], [6.233736, 14.588052, 13.727539], [-4.004448, 12.52833, 19.065644], [-2.83434, 14.588052, 17.789608], [-2.83434, 14.588052, 15.003575], [-4.004448, 12.52833, 13.727539], [9.524469, 8.408887, 19.065644], [-2.907537, 10.468608, 17.789608], [-2.907537, 10.468608, 15.003575], [9.524469, 8.408887, 13.727539]]}, "relaxed": {"symbols": ["Sn", "Se", "Sn", "Se", "Sn", "Se", "Sn", "Se", "Sn", "Se", "Sn", "Se", "Sn", "Se", "Sn", "Se", "Sn", "Se", "Sn", "Se", "Sn", "Se", "Sn", "Se", "Sn", "Se", "Sn", "Se", "Sn", "Se", "Sn", "Se", "Sn", "Se", "Sn", "Se", "Sn", "Se", "Sn", "Se", "Sn", "Se", "Sn", "Se", "Sn", "Se", "Sn", "Se", "Se", "In", "In", "Se", "Se", "In", "In", "Se", "Se", "In", "In", "Se", "Se", "In", "In", "Se", "Se", "In", "In", "Se", "Se", "In", "In", "Se", "Se", "In", "In", "Se", "Se", "In", "In", "Se", "Se", "In", "In", "Se", "Se", "In", "In", "Se", "Se", "In", "In", "Se", "Se", "In", "In", "Se", "Se", "In", "In", "Se", "Se", "In", "In", "Se", "Se", "In", "In", "Se", "Se", "In", "In", "Se"], "cell": [[13.602114, 0.0, 0.0], [-6.50827, 16.477773, 0.0], [0.0, 0.0, 25.641955]], "positions": [[13.493038, 0.139088, 9.966874], [1.295894, 2.622781, 9.729003], [1.070567, 2.880586, 7.041984], [12.087251, 3.981265, 7.288956], [-1.744681, 4.262931, 9.964098], [-0.341635, 6.743415, 9.675484], [-0.558769, 7.004999, 7.0], [-3.146013, 8.10421, 7.209047], [10.258651, 8.361066, 9.898096], [-1.968299, 10.858819, 9.71878], [-2.182792, 11.118331, 7.031023], [8.834209, 12.222216, 7.221887], [-5.00672, 12.482629, 9.904882], [-3.588333, 14.967712, 9.731741], [-3.807609, 15.23535, 7.047039], [-6.397041, 16.337953, 7.286743], [3.886234, 1.508672, 9.95724], [5.285584, 4.00024, 9.734849], [5.066669, 4.255308, 7.041936], [2.478822, 5.353334, 7.252478], [2.24647, 5.641345, 9.925171], [3.668558, 8.113895, 9.693507], [3.435717, 8.377145, 7.017541], [0.848994, 9.474022, 7.263646], [0.628259, 9.74326, 9.946382], [2.006127, 12.23224, 9.69152], [1.800751, 12.493988, 7.01226], [-0.782552, 13.598735, 7.221404], [-1.00069, 13.84299, 9.912829], [0.404846, 16.339523, 9.737709], [6.692176, 0.128345, 7.049713], [4.102519, 1.231963, 7.277396], [7.876542, 2.87861, 9.962524], [9.266732, 5.372657, 9.707081], [9.055638, 5.629301, 7.018779], [6.46852, 6.729541, 7.196708], [6.25793, 6.999698, 9.880956], [7.665326, 9.485898, 9.726592], [7.432343, 9.74583, 7.040756], [4.84497, 10.84591, 7.266127], [4.599311, 11.124842, 9.941569], [6.006939, 13.601432, 9.698176], [5.794533, 13.867133, 7.021881], [3.209298, 14.968629, 7.267912], [2.994379, 15.228816, 9.95546], [10.902497, 1.242037, 9.725092], [10.678837, 1.504179, 7.040598], [8.093037, 2.607415, 7.281772], [9.474874, 4.297532, 18.6314], [10.596751, 6.344243, 17.360244], [10.604863, 6.33054, 14.570417], [9.471951, 4.29068, 13.288652], [9.402029, 0.179974, 18.634802], [10.53055, 2.223167, 17.358582], [10.53797, 2.222096, 14.565092], [9.398276, 0.18164, 13.291526], [6.178049, 10.478279, 18.637287], [7.309712, 12.517775, 17.3635], [7.309316, 12.52472, 14.570554], [6.187299, 10.475785, 13.289834], [6.103458, 6.348657, 18.633428], [7.230636, 8.398319, 17.375917], [7.227417, 8.409852, 14.591946], [6.105103, 6.35217, 13.324624], [6.032437, 2.236518, 18.641955], [7.163554, 4.273617, 17.367452], [7.168864, 4.26379, 14.577374], [6.029724, 2.237636, 13.280837], [-0.545832, 14.594321, 18.630424], [7.091891, 0.165998, 17.366969], [7.096416, 0.182396, 14.57537], [-0.539942, 14.609102, 13.311415], [2.819468, 12.537149, 18.62783], [3.943847, 14.586778, 17.359312], [3.952687, 14.581844, 14.567536], [2.825933, 12.536973, 13.289716], [2.743813, 8.419445, 18.633287], [3.873167, 10.461506, 17.359313], [3.879079, 10.459504, 14.567292], [2.74138, 8.414057, 13.288106], [2.671131, 4.29424, 18.632884], [3.793022, 6.342537, 17.364853], [3.786689, 6.334983, 14.576842], [2.676709, 4.281846, 13.296625], [2.596892, 0.17913, 18.639549], [3.727896, 2.218948, 17.363854], [3.729042, 2.208686, 14.575629], [2.591505, 0.178774, 13.285131], [-0.620308, 10.475476, 18.632933], [0.508871, 12.518132, 17.362873], [0.51846, 12.519653, 14.568955], [-0.620592, 10.478356, 13.294175], [-0.69516, 6.353437, 18.628869], [0.434221, 8.398386, 17.363036], [0.441332, 8.401108, 14.570956], [-0.692632, 6.354308, 13.294609], [-0.767614, 2.2355, 18.637506], [0.362063, 4.27448, 17.361466], [0.36432, 4.273174, 14.565791], [-0.763261, 2.232556, 13.276802], [6.25213, 14.592609, 18.631683], [0.289058, 0.160639, 17.365141], [0.290231, 0.165372, 14.573347], [6.258709, 14.601787, 13.290378], [-3.982007, 12.538696, 18.630804], [-2.857158, 14.589339, 17.364461], [-2.854682, 14.595387, 14.57671], [-3.969962, 12.541126, 13.309685], [9.545245, 8.416173, 18.633874], [-2.929976, 10.462328, 17.366776], [-2.92012, 10.462732, 14.580524], [9.534214, 8.417966, 13.317841]]}}, "run_times": ["r²SCAN+rVV10 relaxation of a free sheet in VASP, on 8×8 k-points, 2 runs (4 atoms): 367 to 1,652 s each on 16 vCPUs (AMD EPYC).", "r²SCAN and HSE06 bands of a free sheet in VASP, on 12×10 k-points (4 atoms): 305 s on 16 vCPUs (AMD EPYC).", "r²SCAN bands of a free sheet with spin–orbit coupling in VASP, on 36×30 k-points (4 atoms): 1,364 s on 16 vCPUs (AMD EPYC).", "r²SCAN and HSE06 bands of a free sheet in VASP, on 12×12 k-points (4 atoms): 353 s on 16 vCPUs (AMD EPYC).", "r²SCAN bands of a free sheet with spin–orbit coupling in VASP, on 24×24 k-points (4 atoms): 667 s on 16 vCPUs (AMD EPYC).", "r²SCAN+rVV10 search for the stack's spacing in VASP, on 2×2 k-points (112 atoms): 11,926 s on 60 vCPUs (AMD EPYC).", "r²SCAN+rVV10 relaxation of the stack in VASP, on 2×2 k-points (112 atoms): 7,549 s on 60 vCPUs (AMD EPYC).", "r²SCAN+rVV10 energy and dipole of the stack in VASP, on 2×2 k-points (112 atoms): 1,875 s on 60 vCPUs (Intel Xeon).", "r²SCAN+rVV10 energy and dipole of the stack's lower sheet in VASP, on 2×2 k-points (48 atoms): 1,340 s on 60 vCPUs (AMD EPYC).", "r²SCAN+rVV10 energy and dipole of the stack's upper sheet in VASP, on 2×2 k-points (64 atoms): 1,702 s on 60 vCPUs (AMD EPYC)."]}